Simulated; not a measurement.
{"formula": "Rb2CoF4", "space_group": "I4/mmm", "property": "dielectric response", "method": {"name": "r²SCAN+U (U = 2.3 eV on Co) finite displacements for the vibrations and the Born charges, by forces and Berry phases, and HSE06 perturbation theory for the electronic permittivity, at 0 K, in its magnetic order and averaged over that order's domains", "program": "dft", "known_error": "In our tests of this method on magnetic insulators in which HSE06 gave a value, most of them with a U, the electronic permittivity was typically 5% from the measured one (12 crystals, whose mean errors reached 10%), and the static one typically 7% (15, many measured at room temperature, whose mean errors reached 21%)."}, "notes": ["Perturbation theory here doesn't take r²SCAN with spin, so the electronic permittivity is HSE06's, on the same structure.", "The indices and the reflectance, at normal incidence, hold well below the gap and above the vibrations, and the polarisability is by Clausius and Mossotti's relation. A single permittivity is a mean over directions, and the single index and the reflectance follow from the mean electronic permittivity. The principal indices are listed lowest first, and the birefringence is their spread.", "Tensors have x along a and y in the plane of a and b, and a Born tensor is that of the atom at its site's listed position, with a row for each direction of the field. An element's sites are numbered in the structure's order.", "The listed frequencies are harmonic, at Γ and transverse, with each degenerate set given once. Stability away from Γ wasn't calculated.", "The remaining notes are on the crystal's structure and ground state.", "In our tests on five chlorides and bromides, the gap in r²SCAN with a U was up to 1.5 eV too narrow. We have tested no fluoride, whose gap may be several eV too narrow.", "r²SCAN+U can choose the wrong magnetic order, or give one to a crystal that really has none."], "structure": {"cell": {"a": 4.137, "c": 13.717}, "sites": [["Rb", "4e", 0, 0, 0.3539], ["Co", "2a", 0, 0, 0], ["F", "4c", 0, 0.5, 0], ["F", "4e", 0, 0, 0.148]], "relaxed_in": "r²SCAN+U (U = 2.3 eV on Co)", "starting_structure": "a calculated one from the Materials Project"}, "values": {"static_permittivity": 5.88, "electronic_permittivity": 2.18, "ionic_permittivity": 3.7, "refractive_index": 1.48, "principal_refractive_indices": [1.469, 1.478, 1.478], "birefringence": 0.01, "reflectance_below_the_gap": 0.037, "electronic_polarisability_Å3_per_formula_unit": 7.89, "static_permittivity_tensor": [[6.27, 0, 0], [0, 6.27, 0], [0, 0, 5.08]], "electronic_permittivity_tensor": [[2.19, 0, 0], [0, 2.19, 0], [0, 0, 2.16]], "born_charges_e": [{"site": "Rb", "mean": 1.23, "tensor": [[1.22, 0, 0], [0, 1.22, 0], [0, 0, 1.26]]}, {"site": "Co", "mean": 2.16, "tensor": [[2.22, 0, 0], [0, 2.22, 0], [0, 0, 2.04]]}, {"site": "F1", "mean": -1.16, "tensor": [[-0.92, 0, 0], [0, -1.74, 0], [0, 0, -0.83]]}, {"site": "F2", "mean": -1.15, "tensor": [[-1.01, 0, 0], [0, -1.01, 0], [0, 0, -1.44]]}], "infrared_active_frequencies_cm-1": [116, 133, 176, 224, 270, 362, 392], "permittivity_that_each_adds": [1.17, 0.59, 0.3, 0.95, 0.09, 0.3, 0.3], "other_optical_frequencies_cm-1": [78, 120, 168, 201, 349], "highest_polar_longitudinal_frequency_cm-1": 448}, "ground_state": {"method": "r²SCAN+U", "program": "dft", "energy_above_hull_meV_per_atom": 0, "magnetic_order": "antiferromagnetic"}, "notes_on_the_results": {"notes": ["Of the 3.70 that the ions add to the mean permittivity, 1.17 comes from the vibration at 116 cm⁻¹ (kinetic energy 43% Rb, 31% Co and 25% F), 0.95 from that at 224 cm⁻¹ (71% F and 29% Co) and 0.59 from that at 133 cm⁻¹ (44% Rb, 29% F and 27% Co). The polar vibrations' mean frequency, weighted by what each adds and taken over inverse squares, is 155 cm⁻¹.", "The lowest optical vibration's kinetic energy is 96% Rb, and the highest one's 86% F and 14% Co.", "The structure's symmetry forbids piezoelectricity.", "For comparison, the crystal was relaxed again and calculated wholly in PBEsol, with a U of 3.32 eV on Co. Its volume there is 1.0% smaller. Its gap on the k-mesh is then 3.29 eV. That gives a mean electronic permittivity of 2.40 and a static one of 6.76, with the lowest vibration at 75 cm⁻¹. That relaxation, and any run in PBEsol with phonons or Berry phases, count in this record's times, but not in its values."]}, "run_times": {"this_property": ["r²SCAN+U finite-difference Γ-point phonons with their ground state (14 atoms, 36 k-points, spin-polarised): 2.9 min on 16 vCPUs (Intel Xeon).", "r²SCAN+U single point with Berry-phase polarisation, 6 runs (14 atoms, 48 k-points, spin-polarised): 17 to 80 s each on 4 vCPUs (Intel Xeon), summing to 5.1 min.", "r²SCAN+U single point with Berry-phase polarisation, 8 runs (14 atoms, 48 k-points, spin-polarised): 9 to 33 s each on 16 vCPUs, summing to 2.4 min.", "HSE06 single point (14 atoms, 18 k-points, spin-polarised): 2.2 min on 16 vCPUs (AMD EPYC).", "HSE06 DFPT permittivity and Born charges with their ground state (14 atoms, 18 k-points, further k-points of its own for the field's response, spin-polarised): 2.3 min on 16 vCPUs (AMD EPYC).", "PBEsol+U single point, 4 runs (14 atoms, spin-polarised): from 10 s to 13 s (both of those: 24 k-points, light settings) on 4 vCPUs (AMD EPYC), summing to 48 s.", "PBEsol+U search for the lowest filling of the orbitals, 2 runs (14 atoms, 18 k-points, spin-polarised, light settings): 13 to 65 s each on 4 vCPUs (AMD EPYC).", "PBEsol+U relaxation, 2 runs (14 atoms, spin-polarised): 16 s (36 k-points, 6 steps) and 24 s (200 k-points, 2 steps) on 16 vCPUs (AMD EPYC).", "PBEsol+U single point with band energies, 2 runs (14 atoms, 200 k-points, spin-polarised): 19 s (bands at 67 k-points) and 28 s (bands at 158 k-points) on 16 vCPUs (AMD EPYC).", "PBEsol+U DFPT Γ-point phonons, permittivity and Born charges with their ground state (14 atoms, 36 k-points, spin-polarised): 4.2 min on 16 vCPUs (AMD EPYC).", "Together these used 4.6 vCPU-hours."]}}